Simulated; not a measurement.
{"title": "Selective deposition: H₂ [hydrogen] on what MoCl₅ [molybdenum pentachloride] leaves on amorphous MoO₃ with 4.1 OH per nm² (a model of molybdenum's native oxide)", "notation": "A star marks what is bound to the surface. Where an atom is called the face's, it may be the fragment's.", "series": [{"series": "Selective deposition: H₂ [hydrogen] on what MoCl₅ [molybdenum pentachloride] leaves on each surface", "what_changes": "the surface"}, {"series": "Selective deposition: H₂ [hydrogen] on what each precursor leaves on amorphous MoO₃ with 4.1 OH per nm² (a model of molybdenum's native oxide)", "what_changes": "the precursor"}, {"series": "Selective deposition: each co-reactant on what MoCl₅ [molybdenum pentachloride] leaves on amorphous MoO₃ with 4.1 OH per nm² (a model of molybdenum's native oxide)", "what_changes": "the co-reactant"}], "method": {"slab": "The slab is a free film of fixed area, which a learned potential quenched from the melt, gave three split water molecules on top, and annealed. r²SCAN+rVV10 then relaxed it, and found no lower form in three anneals of 2 ps from 600 K. Its lower part is held, and its back is bare. It carries the product of the fastest first reaction that was found, O–H* + MoCl₅ → O–MoCl₄* + HCl, with that O pulled off the face. For this record DFT relaxed all but the 43 held atoms of the slab's 109 (Mo₂₅H₅O₇₅Cl₄), in a periodic cell of 13.00 by 13.00 Å at 120° (1.46 nm²) that is 30 Å high.", "dft": "Plane-wave PAW DFT, with a cutoff of 540 eV (around which the plane waves fade out), the Γ point alone, Gaussian smearing of 0.01 eV and a dipole correction. Each gas is one molecule in a box, at the same cutoff. Structures were converged on r²SCAN+rVV10's own forces, to 0.03 eV/Å unless a doubt says otherwise, by our optimiser, in which a learned potential only chooses the next point. Each energy is then a single point with a search for lower electronic states, magnetic ones included. The values in HSE06-D3(BJ), optB88-vdW and rev-vdW-DF2 are such single points on r²SCAN+rVV10's structures, and not those methods' own minima or saddles. ωB97M-V was run only where r²SCAN+rVV10 gives the slab a gap of over 1.2 eV in all the states concerned.", "search_for_poses": "The bound state is the lowest unreacted one that the searches for reactions met, so only places near the reacting sites were tried.", "search_for_reactions": "The sorts of reaction were chosen by rule, from the molecule's groups and the face's sites. Each was searched with the potential PET-MAD (PET-MAD-S 1.6, learned from r²SCAN without spin), with D3(BJ) added, from many docked starts at a few sites of each kind, by climbing from half-made bonds and by driving them. A second search with a learned potential proposed further paths. DFT followed the likeliest paths of the likeliest sorts, going by their tops and by how firmly their products are held. A product is its own path's, where one was joined, and a lower one may lie at another site. No barrier was searched for between the gas, the bound state and a path's own start. A lower path, or another reaction altogether, may exist.", "warnings": "The optimiser's points go through the program's interface for dynamics, which can warn of a trajectory's energy whenever the search jumps to an unrelated structure. A real change of electronic state at a given structure shows against its single point, and is then listed as a doubt.", "states": "All of these are r²SCAN+rVV10's, unless a key names another method. An atom's number is its place in the cell, and a bonded neighbour is any atom within about 1.3 times the sum of the covalent radii, which at a saddle can be a mere contact. Energies count from the surface before the step, with any arriving gas far away. Atoms' moments are Hirshfeld's. A slab's gap and edges are those of the whole thin slab at its k-points, surface states and underside included, so they aren't the material's own. The dipole is the whole cell's, and is positive where its positive end is on top. Positions are those of the molecule and the atoms that hold it, with the vacuum along +z."}, "known_errors": ["This method's transition states missed our check against measurements: r²SCAN+rVV10 put 18 of 19, mostly of small molecules on silicon and metals, lower against the gas than experiments do, and was off by 0.38 eV on average (76% of their mean size, or 3.7 decades in a rate at 250 °C), and rev-vdW-DF2 by 0.30 eV (59%). A second check judged r²SCAN+rVV10's mean errors by pass marks that we fixed beforehand. Its measurements are mostly of small molecules, and its desorptions mostly of weakly bound ones, near 200 K. The 55 free-energy barriers to desorption from metals were 22% off, mostly too high, which passes, but is no better than guessing one value for all (rev-vdW-DF2 was 30% off, mostly too low, and misses). Without Au and Ag r²SCAN+rVV10's error is 32%, which would miss. The 31 on bare oxides and graphite were 18% off, which passes (rev-vdW-DF2 was 29% off, and misses). The 20 prefactors of desorption were 1.5 decades off, mostly too high, which only just passes, but is no better than guessing one value for all. The 16 free-energy barriers to a first reaction on metals were 26% off, mostly too low, which misses (rev-vdW-DF2 was 26% off, mostly too low, and misses). The 14 free-energy barriers to a layer's decomposition on metals were 51% off, mostly too high, which misses, and is no better than guessing one value for all (rev-vdW-DF2 was 50% off, and misses). The worst was four times too high, in a perfect layer that left its fragments no free site, and 3 more layers gave no value. The 10 chances that a precursor reacts at a collision were 4.2 decades off, too high in 8, which misses, and is no better than guessing one value for all (rev-vdW-DF2 was 4.0 decades off, too high in 8, and misses). About half of those references are our estimates from the dose that saturates a face, whereas the calculation is for its best site. The 12 chances that H₂ or CH₄ reacts at a collision with a metal were 1.6 decades off, too high in 12, which passes (rev-vdW-DF2 was 1.0 decades off, too high in 10, and passes). The 43 full layers' densities were 27% off, which misses. On metals the outcome was right for 42 of 43 molecules that react on heating, and 18 of 27 that leave whole, which misses. Another 5 of its slowest cases hadn't ended. No rate was checked for a precursor of Mo, Ru or Hf, on a native oxide, or for any precursor on a layer.", "In r²SCAN+rVV10, 39 bound states moved by 0.02 eV on average (1% of the binding), and by 0.2 eV at most. The tops of 34 fastest reactions moved by 0.11 eV (11% of the barrier): four were lower by 0.1 to 0.5 eV, and three were higher, the worst by 0.8 and 1.2 eV. Once a slower reaction's top fell by 0.5 eV, which made it the fastest. Both searches share their potentials and their rules for sites, so they can miss the same path.", "Outside the rates, energies are electronic ones, extrapolated to no smearing, with no zero-point, thermal or entropy terms and no spin–orbit coupling. They hold for this slab and coverage, and the slab's size wasn't varied for this case.", "The face is one ideal slab, without steps, defects or impurities other than any that its description names, and it carries one such molecule in each cell.", "These are calculated steps on ideal slabs, and no forecast of whether or where a film grows, even where the methods agree. A rule that we built on such steps called 22 of 50 published cases of selective deposition rightly (44%), where always saying “no selectivity” gets 25."], "reactions": [{"sort": "transfer of its hydrogen to the fragment's Cl", "equation": "MoOCl₄* + H₂ → MoHOCl₃* + HCl", "outcome": "DFT's search first gave no path. All the structures that it had calculated, on any proposed path, were then linked to their near neighbours. The top that is given is the highest structure on the lowest such chain from the whole molecule to a product of this sort, perhaps at another site. That product lies at about +0.7 eV in r²SCAN+rVV10, but the products that are given are the first search's. Any doubts or notes on a saddle or a path are the first search's.", "values": [{"quantity": "energy of the approximate top, from the reactants apart", "eV": {"r²SCAN+rVV10": 1.24, "HSE06-D3(BJ)": 1.29, "optB88-vdW": 1.31, "rev-vdW-DF2": 1.26}, "agreement": "The slab's 4 methods with dispersion agree on the sign, and span 0.07 eV, or 6% of r²SCAN+rVV10's value."}, {"quantity": "reaction energy with the by-product in the gas, from the reactants apart", "eV": {"r²SCAN+rVV10": 0.82, "HSE06-D3(BJ)": 0.38, "optB88-vdW": 0.85, "rev-vdW-DF2": 0.82}, "agreement": "The slab's 4 methods with dispersion agree on the sign, and span 0.47 eV, or 57% of r²SCAN+rVV10's value."}], "notes": ["HSE06-D3(BJ)'s values are less sure, since the program warned of the surface before the step, the surface after the step and the approximate top (dispersion reference change)."], "states": [{"state": "the approximate top", "lengths_Å": {"H111–Cl108": 1.83, "Mo105–H110": 1.93, "H110–H111": 0.86, "Mo105–Cl108": 2.52}, "bonded_neighbours_Å": {"Mo105": "O3 1.65, O38 2.19, H110 1.93, H111 2.01, Cl106 2.32, Cl109 2.40, Cl107 2.46, Cl108 2.52", "Cl108": "Mo105 2.52", "H110": "H111 0.86, Mo105 1.93", "H111": "H110 0.86, Mo105 2.01"}, "bader_charges_e": {"Mo105": 2.4, "Cl108": -0.42, "H110": -0.05, "H111": 0.15}, "moments_muB": {"cell": -1.0, "Mo45": -0.69}, "gap_eV": {"r²SCAN+rVV10": 0.63, "HSE06-D3(BJ)": 1.61}, "dipole_e_Å": 0.33}, {"state": "the surface after the step", "is": "a minimum", "lengths_Å": {"Mo105–H110": 1.69}, "bonded_neighbours_Å": {"Mo105": "O3 1.65, O38 2.43, H110 1.69, Cl106 2.25, Cl109 2.28, Cl108 2.37", "H110": "Mo105 1.69"}, "bader_charges_e": {"Mo105": 2.29, "H110": -0.2}, "moments_muB": {"cell": -1.0, "Mo45": -0.7}, "gap_eV": {"r²SCAN+rVV10": 0.77, "HSE06-D3(BJ)": 1.78}, "band_edges_from_the_vacuum_eV": {"r²SCAN+rVV10": {"highest_filled": -6.52, "lowest_empty": -5.75}, "HSE06-D3(BJ)": {"highest_filled": -7.32, "lowest_empty": -5.54}}, "dipole_e_Å": 0.31}], "positions_Å": {"the approximate top": "Mo105 5.28 8.51 19.43; Cl107 4.17 10.62 20.05; Cl108 4.14 6.54 18.35; H110 3.37 8.70 19.61; H111 3.37 7.93 19.24", "the surface after the step": "O3 4.78 5.39 18.73; O38 4.81 9.28 17.52; Mo105 4.70 7.01 18.37; Cl106 2.71 7.12 17.33; Cl108 7.06 7.31 18.35; Cl109 4.46 8.23 20.27; H110 5.19 7.09 16.75"}}, {"sort": "transfer of its hydrogen to the fragment's O", "equation": "MoOCl₄* + H₂ → MoHCl₄(OH)*", "outcome": "DFT joined no sound path from the reactants to the product. Nor did it find a saddle near the proposed top.", "values": [{"quantity": "energy of the constrained top, from the reactants apart", "eV": {"r²SCAN+rVV10": 2.12, "HSE06-D3(BJ)": 2.2, "optB88-vdW": 2.16, "rev-vdW-DF2": 2.09}, "agreement": "The slab's 4 methods with dispersion agree on the sign, and span 0.11 eV, or 5% of r²SCAN+rVV10's value."}, {"quantity": "reaction energy with all the products on the surface, from the reactants apart", "eV": {"r²SCAN+rVV10": 0.82, "HSE06-D3(BJ)": 0.8, "optB88-vdW": 0.97, "rev-vdW-DF2": 0.92}, "agreement": "The slab's 4 methods with dispersion agree on the sign, and span 0.17 eV, or 21% of r²SCAN+rVV10's value."}], "notes": ["HSE06-D3(BJ)'s values are less sure, since the program warned of the surface before the step, the surface after the step and the constrained top (dispersion reference change)."], "states": [{"state": "the constrained top", "lengths_Å": {"H111–O3": 1.29, "Mo105–H110": 1.82, "H110–H111": 1.0}, "bonded_neighbours_Å": {"O3": "Mo105 1.76", "Mo105": "O3 1.76, O38 2.30, H110 1.82, H111 1.82, Cl108 2.29, Cl107 2.30, Cl106 2.40, Cl109 2.43", "H110": "H111 1.00, Mo105 1.82", "H111": "H110 1.00, Mo105 1.82"}, "bader_charges_e": {"O3": -0.76, "Mo105": 2.35, "H110": -0.15, "H111": 0.36}, "moments_muB": {"cell": -1.0, "Mo45": -0.7}, "gap_eV": {"r²SCAN+rVV10": 0.33, "HSE06-D3(BJ)": 1.35}, "dipole_e_Å": 0.63}, {"state": "the surface after the step", "is": "a minimum", "energy_eV": 0.82, "lengths_Å": {"H111–O3": 0.97, "Mo105–H110": 1.63, "H110–H111": 2.98}, "bonded_neighbours_Å": {"O3": "H111 0.97, Mo105 1.86", "Mo105": "H110 1.63, O3 1.86, O38 2.16, Cl106 2.30, Cl109 2.31, Cl108 2.39, Cl107 2.44", "H110": "Mo105 1.63", "H111": "O3 0.97"}, "bader_charges_e": {"O3": -0.98, "Mo105": 2.26, "H110": -0.03, "H111": 0.62, "sum over the atoms from the gas": 0.59}, "moments_muB": {"cell": -1.0, "Mo45": -0.7}, "gap_eV": {"r²SCAN+rVV10": 0.36, "HSE06-D3(BJ)": 1.42}, "band_edges_from_the_vacuum_eV": {"r²SCAN+rVV10": {"highest_filled": -6.22, "lowest_empty": -5.86}, "HSE06-D3(BJ)": {"highest_filled": -7.0, "lowest_empty": -5.58}}, "dipole_e_Å": 0.54}]}], "rates": {"about": "Rates are by transition-state theory, from each named method's energies on r²SCAN+rVV10's structures, with a value for each temperature. The spread is the range of the methods' logarithms. rev-vdW-DF2 and optB88-vdW are close kin, so their agreement shows little. Gases are ideal, with their translation, rigid rotation, symmetry number and spin. Calculated vibrations are r²SCAN+rVV10's harmonic ones, of the whole molecule and of the surface's light atoms that it engages. A small imaginary one counts as real, and any under 50 cm⁻¹ is raised to that. Estimated vibrations come from a rule of ours, which turns a gas's rigid motions into soft vibrations and is fitted to calculated ones, so their prefactors are only typical ones. On 919 calculated states, most of them outside that fit, it misses the free energy's thermal part by 12% on average (about 13-fold in a rate at 280 °C), and by far more with bulky ligands, so it's shifted to match a like calculated state where there is one. Where H₂ meets a precursor's fragment, the estimate for a top or an added product is instead the median of the like calculated ones, which misses those by 7% on average. Every site is taken to cover 0.2 nm², to match the calculated one, to ignore its neighbours and to trap each molecule that strikes it while it's empty. Desorption follows from that by detailed balance. “At once” marks a constant over kT/h, about 10¹³ s⁻¹, where this theory fails and no spread is given. A reaction's rate is how fast an unreacted site is converted for good, if that were its only reaction. A product can fall back until its by-product leaves, or until a further step uses it up, which is assumed to take a second. Only the time that a site spends unreacted is counted, so a rate can exceed that step's. The rate includes the wait for a molecule, so it can't exceed the collisions, and methods that all reach that limit may still differ on the barrier. Tunnelling, other conformers and a weakly bound molecule's free gliding are left out, so the spread isn't the whole error. These are single steps on an ideal face, and not rates of growth.", "celsius": [150, 250, 350, 450], "log10_collisions_with_a_site_per_second": [5.3, 5.2, 5.2, 5.1], "reactions": [{"equation": "MoOCl₄* + H₂ → MoHOCl₃* + HCl", "note": "An approximate top stands in for its transition state, so its rate is rough.", "vibrations": "calculated and estimated", "log10_chance_that_a_colliding_molecule_reacts_before_it_leaves": {"r²SCAN+rVV10": [-18.0, -15.0, -13.0, -11.5], "rev-vdW-DF2": [-18.2, -15.2, -13.1, -11.6], "optB88-vdW": [-18.8, -15.7, -13.6, -12.0], "HSE06-D3(BJ)": [-18.6, -15.5, -13.4, -11.9], "spread": [0.8, 0.7, 0.6, 0.5]}, "log10_rate_per_site_per_second_if_it_were_the_only_reaction": {"r²SCAN+rVV10": [-12.7, -9.8, -7.8, -6.4], "rev-vdW-DF2": [-12.9, -8.0, -6.5], "optB88-vdW": [-13.6, -10.5, -8.4, -6.9], "HSE06-D3(BJ)": [-13.3, -10.3, -8.2, -6.7]}}, {"equation": "MoOCl₄* + H₂ → MoHCl₄(OH)*", "note": "A constrained structure stands in for its transition state, so its rate is rough. By r²SCAN+rVV10 at 250 °C its product mostly falls back, so its rate rests on the assumed further step, and would be higher if that is quicker.", "vibrations": "estimated", "log10_rate_per_site_per_second_if_it_were_the_only_reaction": {"r²SCAN+rVV10": [-23.2, -19.9, -18.4, -17.3], "rev-vdW-DF2": [-23.4, -20.8, -19.2, -18.0], "optB88-vdW": [-24.1, -21.3, -19.6, -18.3], "HSE06-D3(BJ)": [-24.1, -19.8, -18.2, -17.2], "spread": [0.9, 1.5, 1.1]}}]}, "run_times": ["r²SCAN+rVV10 relaxation, with the learned potential PET-MAD choosing the steps, 12 runs (109 to 111 atoms): 1,074 to 3,464 s each on 16 vCPUs (AMD EPYC, Intel Xeon).", "r²SCAN+rVV10 single point, with a search for lower electronic states, 15 runs (109 to 111 atoms): 185 to 1,431 s each on 16 vCPUs (AMD EPYC, Intel Xeon).", "r²SCAN+rVV10 relaxation of a molecule in the DFT code, with the learned potential PET-MAD choosing the steps, 2 runs (2 atoms): 13 to 14 s each on 8 vCPUs (AMD EPYC).", "r²SCAN+rVV10 single point of a molecule in the DFT code, with a search for lower electronic states, 2 runs (2 atoms): 18 s each on 8 vCPUs (AMD EPYC).", "search for the step's paths with the learned potential PET-MAD and D3(BJ), 2 runs (111 atoms): 2,307 to 3,930 s each on 16 vCPUs (AMD EPYC, Intel Xeon).", "first guesses at the step's saddles with the learned potential PET-MAD and D3(BJ), 2 runs (111 atoms): 346 s each on 16 vCPUs (Intel Xeon).", "searches for saddles and their ends with a learned potential, and not DFT, 6 runs (111 atoms): 16 to 350 s each on one shared H100.", "turning groups about their bonds, with no energies, 2 runs: 2 to 3 s each on 4 vCPUs (AMD EPYC).", "checks of the proposed structures with the learned potential PET-MAD and D3(BJ), 2 runs (111 atoms): 550 to 628 s each on 8 vCPUs (AMD EPYC).", "r²SCAN+rVV10 search for saddles and their ends in the DFT code, with the learned potential PET-MAD choosing the steps, 2 runs (111 atoms): 12,059 to 16,115 s each on 32 vCPUs (AMD EPYC).", "search for the lowest product with the learned potential PET-MAD and D3(BJ), 2 runs (111 atoms): 471 to 591 s each on 16 vCPUs (AMD EPYC).", "r²SCAN+rVV10 search near a path's top in the DFT code, with the learned potential PET-MAD choosing the steps, 2 runs (111 atoms): 3,023 to 3,397 s each on 16 vCPUs (Intel Xeon).", "rev-vdW-DF2 single point, with a search for lower electronic states, 6 runs (109 to 111 atoms): 136 to 432 s each on 16 vCPUs (AMD EPYC, Intel Xeon).", "optB88-vdW single point, with a search for lower electronic states, 6 runs (109 to 111 atoms): 117 to 569 s each on 16 vCPUs (AMD EPYC, Intel Xeon).", "HSE06-D3(BJ) single point, with a search for lower electronic states, 6 runs (109 to 111 atoms): 397 to 1,194 s each on 16 vCPUs (AMD EPYC, Intel Xeon).", "anneals by molecular dynamics, and relaxations with a learned potential, and not DFT, 2 runs (109 to 111 atoms): 56 to 67 s each on one shared H100.", "rev-vdW-DF2 single point of a molecule in the DFT code, with a search for lower electronic states, 2 runs (2 atoms): 10 to 16 s each on 8 vCPUs (AMD EPYC).", "optB88-vdW single point of a molecule in the DFT code, with a search for lower electronic states, 2 runs (2 atoms): 10 to 30 s each on 8 vCPUs (AMD EPYC, Intel Xeon).", "HSE06-D3(BJ) single point of a molecule in the DFT code, with a search for lower electronic states, 2 runs (2 atoms): 9 to 28 s each on 8 vCPUs (AMD EPYC, Intel Xeon).", "r²SCAN+rVV10 force constants by finite differences in the DFT code, 2 runs (109 atoms): 585 to 618 s each on 16 vCPUs (Intel Xeon).", "r²SCAN+rVV10 force constants by finite differences in the DFT code, 2 runs (2 atoms): 25 to 365 s each on 8 vCPUs (AMD EPYC, Intel Xeon)."]}